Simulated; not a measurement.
{"formula": "Cu2Al", "space_group": "I4/mmm", "property": "plasma frequency and Fermi velocity", "method": {"name": "r²SCAN", "program": "The DFT code and BoltzTraP2 26.3.1", "known_error": "In our tests on 28 metals, its plasma frequencies missed the measured ones by 13% in the median and were mostly too high, most of all in the magnets Fe and FeSn, at 1.7 and 2.6 times the measured."}, "notes": ["BoltzTraP2 interpolated the bands from 525 irreducible k-points. The sums over the Fermi surface are at 300 K, without spin–orbit coupling. The plasma frequency is Drude's, unscreened. All electrons are taken to have one mean free path λ, which isn't calculated. Correlations that make electrons heavier are left out."], "structure": {"cell": {"a": 3.005, "c": 8.171}, "sites": [["Cu", "4e", 0, 0, 0.3327], ["Al", "2a", 0, 0, 0]], "relaxed_in": "r²SCAN", "starting_structure": "a calculated one from the Alexandria database"}, "values": {"plasma_frequency_eV": 7.78, "rms_fermi_velocity_1e5_m_per_s": 11.5, "resistivity_times_mean_free_path_1e-16_ohm_m2": 9.59, "lowest_plasma_frequency_eV": 6.51, "highest_plasma_frequency_eV": 8.34, "resistivity_times_mean_free_path_along_best_axis_1e-16_ohm_m2": 8.47, "resistivity_times_mean_free_path_along_worst_axis_1e-16_ohm_m2": 13.1}, "ground_state": {"method": "r²SCAN", "program": "dft", "energy_above_hull_meV_per_atom": 12, "magnetic_order": "none"}, "notes_on_the_results": {"notes": ["The plasma frequency is 8.34 eV in the ab plane and 6.51 along c, with a root mean square of 7.78. On their own k-mesh, these sums have 0.22 states per eV and atom at the Fermi level.", "The resistivity times λ is 8.47 × 10⁻¹⁶ Ω m² in the ab plane and 13.1 along c, with a harmonic mean of 9.59."]}, "run_times": {"this_property": ["r²SCAN single point with band energies, 3 runs (3 atoms, 1,200 k-points): from 6 s (bands at 180 k-points) to 12 s (bands at 525 k-points) on 4 vCPUs (AMD EPYC), summing to 26 s.", "BoltzTraP2, band interpolation and Boltzmann transport, 2 runs (3 atoms, 2 bands): 8 s (180 irreducible k-points) and 9 s (525 irreducible k-points) on 4 vCPUs (AMD EPYC).", "Together these used 2.9 vCPU-minutes."]}}